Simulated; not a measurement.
{"material": "Cu(111) on BiOCl(001) (matlockite structure)", "family": "metal films on oxides and halides", "design": {"metal": "Cu(111)", "substrate": "BiOCl(001)"}, "interface": "Cu(111) on BiOCl(001) (matlockite structure)", "metal_structure": "fcc", "model": "A clean film on a clean face, at 0 K. It is strained to a common cell with at least six of its atoms to a layer, and never to a smaller one or a multiple of that, even where the two lattices match, so it usually meets the face at many different sites. The work of adhesion is the work to part them, or twice the metal's surface energy if that is less. The contact angle follows from it by the Young–Dupré equation.", "method": "r²SCAN+rVV10 with PAW at 450 eV, in the DFT code. The learned potential PET-MAD searched for the face's reconstruction and the film's placing, and DFT relaxed the lowest that it found, with the ceramic's lower half held and the film's outer layers rigid. There is no dipole correction. Each material's crystal and surface energy, and an insulator's band edges, were calculated once beforehand, and aren't among this design's timed runs.", "check_against_measurements": {"summary": "The work of adhesion was compared with published wetting, mostly read at second hand (Harding 1970, Ogino 1973, Li 1992, Gladkikh 2015, and others). Nearly all is of liquid drops, whose works were divided by 0.78, the median ratio of the liquids' measured tensions to the calculated surface energies. On 46 pairs, changes were 0.73 J/m² off, against 0.84 for predicting none, but changes of substrate alone were no better than predicting none, and Fe, Co and Ni on silica came out about 1 J/m² too low. So the least change is supported only for a change of metal. A single contact angle, fitted to all pairs, does better, at 0.60. Pairs that reacted in the laboratory were left out, though some are allowed here, such as Ti on MgO. The angle was not scored, and the height and the barrier are unchecked. Three pairs that were found later, on Y₂O₃ and BaTiO₃, were missed by 0.4 to 0.6 J/m², and leave those figures nearly as they are. Only 16 of the listed crystals were compared, so the rest are unchecked, as are films of Sb, Bi and compounds.", "properties": {"work of adhesion": {"bar": "missed, with an error in a change of 0.73 J/m² where at most 0.45 was allowed, and 73% of signs right where 80% were needed", "least_change_taken_as_resolved": "0.8 J/m²"}}, "failed": {"a work of adhesion's change between two substrates": "an error in a change of 0.68 J/m², against a bar of 0.45 and 0.60 for predicting no change"}}, "warnings": ["A barrier below about 1 eV may be no barrier at all, since r²SCAN's Fermi level stops near its own conduction edge, which lies up to 0.8 eV below HSE06's.", "There is no spin–orbit coupling, which weakens the bonds of metallic bismuth, and lowers the conduction edge of a compound of lead or bismuth."], "work_of_adhesion_J_per_m2": 0.42, "work_to_part_J_per_m2": 0.42, "work_to_part_before_sides_relax_J_per_m2": 0.43, "work_to_part_by_PET_MAD_J_per_m2": 0.21, "given_back_as_sides_relax_J_per_m2": {"film": 0.01, "ceramic": 0.0}, "contact_angle_degrees": 141, "metal_surface_energy_J_per_m2": 1.85, "ceramic_surface_energy_mean_of_both_faces_J_per_m2": 0.21, "first_layer_above_highest_ceramic_atom_angstrom": 2.7, "first_layer_to_nearest_ceramic_atom": {"Cu–Cl": {"least_angstrom": 2.68, "mean_angstrom": 3.13, "film_atoms": 17, "film_atoms_near_the_least": 6, "near_means_within_angstrom": 0.35}, "Cu–Bi": {"least_angstrom": 4.16, "mean_angstrom": 4.38, "film_atoms": 17, "film_atoms_near_the_least": 13, "near_means_within_angstrom": 0.35}, "Cu–O": {"least_angstrom": 5.35, "mean_angstrom": 5.44, "film_atoms": 17, "film_atoms_near_the_least": 17, "near_means_within_angstrom": 0.35}}, "in_the_top_angstrom_of_a_cell_of_the_bare_face": "1 Cl", "area_angstrom2": 90.6, "film_principal_strains": [0.0161, -0.0442], "angle_as_laid_between_film_shortest_in_plane_bond_and_face_shortest_repeat_degrees": 10.3, "k_mesh": [3, 3, 1], "electron_barrier_with_HSE06_edges_eV": 0.01, "ceramic_HSE06_gap_on_its_mesh_eV": 3.64, "barrier_range_over_the_middle_atoms_eV": 0.16, "barrier_definition": "The bulk's HSE06 conduction edge, lined up on the electrostatic potential at the slab's middle atoms, less the slab's r²SCAN+rVV10 Fermi level. The range is the span of those atoms' line-ups. That span is between single sites of a thin, relaxed slab, and isn't the mean's error. In 173 test designs the innermost atoms alone moved the mean by at most about 0.25 eV.", "bulk_HSE06_and_r2SCAN_edges_seconds_on_16_CPUs": 21, "crystals": ["BiOCl is indexed in P4/nmm, with a = 3.887 Å, c = 7.375 Å, as DFT relaxed it. It started from the Crystallography Open Database's entry 4509949, which PET-MAD relaxed first."], "structure_relaxed_by_PET_MAD": {"cell_angstrom": [[3.887, 7.774, 0.0], [-7.774, 7.774, 0.0], [0.0, 0.0, 32.515]], "elements": ["Cl", "Cl", "Cl", "Cl", "Cl", "Cl", "Bi", "Bi", "Bi", "Bi", "Bi", "Bi", "O", "O", "O", "O", "O", "O", "O", "O", "O", "O", "O", "O", "Bi", "Bi", "Bi", "Bi", "Bi", "Bi", "Cl", "Cl", "Cl", "Cl", "Cl", "Cl", "Cl", "Cl", "Cl", "Cl", "Cl", "Cl", "Bi", "Bi", "Bi", "Bi", "Bi", "Bi", "O", "O", "O", "O", "O", "O", "O", "O", "O", "O", "O", "O", "Bi", "Bi", "Bi", "Bi", "Bi", "Bi", "Cl", "Cl", "Cl", "Cl", "Cl", "Cl", "Cu", "Cu", "Cu", "Cu", "Cu", "Cu", "Cu", "Cu", "Cu", "Cu", "Cu", "Cu", "Cu", "Cu", "Cu", "Cu", "Cu", "Cu", "Cu", "Cu", "Cu", "Cu", "Cu", "Cu", "Cu", "Cu", "Cu", "Cu", "Cu", "Cu", "Cu", "Cu", "Cu", "Cu", "Cu", "Cu", "Cu", "Cu", "Cu", "Cu", "Cu", "Cu", "Cu", "Cu", "Cu", "Cu", "Cu", "Cu", "Cu", "Cu", "Cu", "Cu", "Cu", "Cu", "Cu", "Cu", "Cu", "Cu", "Cu", "Cu", "Cu", "Cu", "Cu", "Cu", "Cu", "Cu", "Cu", "Cu"], "positions_angstrom": [[-1.946, 3.884, 5.5], [-1.946, 7.771, 5.5], [-1.946, 11.658, 5.5], [-5.833, 7.771, 5.5], [1.941, 3.884, 5.5], [1.941, 7.771, 5.5], [-3.888, 5.828, 6.869], [-3.888, 9.715, 6.869], [-3.888, 13.602, 6.869], [-0.002, 1.941, 6.869], [-0.002, 5.828, 6.869], [-0.002, 9.715, 6.869], [-0.002, 11.658, 8.122], [-3.888, 7.771, 8.122], [-3.888, 11.658, 8.122], [3.885, 7.771, 8.122], [-0.002, 3.884, 8.122], [-0.002, 7.771, 8.122], [-1.945, 5.828, 8.122], [-1.945, 9.715, 8.122], [-1.945, 13.602, 8.122], [-5.832, 9.715, 8.122], [1.942, 5.828, 8.122], [1.942, 9.715, 8.122], [-1.946, 3.884, 9.376], [-1.946, 7.771, 9.376], [-1.946, 11.658, 9.376], [-5.833, 7.771, 9.376], [1.941, 3.884, 9.376], [1.941, 7.771, 9.376], [-3.887, 5.83, 10.712], [-3.887, 9.717, 10.712], [-3.887, 13.604, 10.712], [0.0, 1.943, 10.712], [0.0, 5.83, 10.712], [0.0, 9.717, 10.712], [-1.925, 3.881, 13.014], [-1.934, 7.766, 13.012], [-1.942, 11.651, 13.016], [-5.826, 7.767, 13.018], [1.955, 3.878, 13.017], [1.961, 7.764, 13.017], [-3.877, 5.825, 14.26], [-3.88, 9.711, 14.272], [-3.878, 13.597, 14.276], [0.014, 1.937, 14.276], [0.013, 5.822, 14.27], [0.011, 9.709, 14.26], [0.012, 11.652, 15.557], [-3.88, 7.759, 15.573], [-3.88, 11.646, 15.577], [3.9, 7.767, 15.578], [0.021, 3.886, 15.577], [0.02, 7.771, 15.57], [-1.931, 5.828, 15.561], [-1.929, 9.702, 15.562], [-1.931, 13.595, 15.57], [-5.82, 9.71, 15.588], [1.957, 5.82, 15.586], [1.956, 9.711, 15.568], [-1.938, 3.882, 16.776], [-1.931, 7.767, 16.774], [-1.925, 11.651, 16.78], [-5.818, 7.759, 16.789], [1.956, 3.882, 16.788], [1.955, 7.775, 16.789], [-3.886, 5.768, 18.241], [-3.835, 9.649, 18.247], [-3.826, 13.572, 18.242], [-0.042, 1.962, 18.255], [-0.002, 5.875, 18.25], [0.04, 9.744, 18.245], [-7.215, 18.24, 20.755], [-8.117, 20.559, 20.756], [-1.28, 15.075, 20.884], [-2.874, 13.226, 20.78], [-3.773, 15.512, 20.885], [-4.68, 17.797, 20.748], [-5.616, 20.072, 20.88], [-6.519, 22.383, 20.868], [-7.436, 24.673, 20.738], [-2.175, 17.338, 20.868], [-3.075, 19.625, 20.894], [-4.013, 21.9, 20.728], [-8.818, 16.426, 20.858], [-9.729, 18.738, 20.885], [-0.596, 19.179, 20.893], [-5.381, 13.688, 20.855], [-6.283, 15.959, 20.89], [-7.446, 16.795, 22.906], [-8.332, 19.07, 22.87], [-9.263, 21.346, 22.866], [-3.093, 11.764, 22.91], [-4.003, 14.037, 22.903], [-4.925, 16.33, 22.907], [-5.836, 18.596, 22.849], [-6.766, 20.905, 22.897], [-7.663, 23.196, 22.899], [-2.409, 15.873, 22.921], [-3.338, 18.157, 22.899], [-4.247, 20.45, 22.905], [-5.134, 22.719, 22.875], [-9.964, 17.242, 22.885], [-0.795, 17.692, 22.895], [-1.725, 19.988, 22.923], [-6.541, 14.494, 22.882], [-7.67, 15.32, 24.959], [-8.584, 17.607, 24.959], [-9.499, 19.893, 24.959], [-3.326, 10.29, 24.959], [-4.24, 12.577, 24.959], [-5.155, 14.863, 24.959], [-6.069, 17.15, 24.959], [-6.984, 19.436, 24.959], [-7.898, 21.722, 24.959], [-2.64, 14.406, 24.959], [-3.554, 16.692, 24.959], [-4.469, 18.979, 24.959], [-5.383, 21.265, 24.959], [-6.298, 23.551, 24.959], [-1.039, 16.235, 24.959], [-1.954, 18.521, 24.959], [-2.868, 20.808, 24.959], [-7.212, 18.064, 27.015], [-8.127, 20.35, 27.015], [-1.268, 14.863, 27.015], [-2.868, 13.034, 27.015], [-3.783, 15.32, 27.015], [-4.697, 17.607, 27.015], [-5.612, 19.893, 27.015], [-6.526, 22.18, 27.015], [-7.441, 24.466, 27.015], [-2.182, 17.15, 27.015], [-3.097, 19.436, 27.015], [-4.011, 21.722, 27.015], [-8.813, 16.235, 27.015], [-9.727, 18.521, 27.015], [-0.582, 18.979, 27.015], [-5.383, 13.491, 27.015], [-6.298, 15.778, 27.015]]}, "structure_relaxed_by_DFT": {"cell_angstrom": [[3.887, 7.774, 0.0], [-7.774, 7.774, 0.0], [0.0, 0.0, 32.515]], "elements": ["Cl", "Cl", "Cl", "Cl", "Cl", "Cl", "Bi", "Bi", "Bi", "Bi", "Bi", "Bi", "O", "O", "O", "O", "O", "O", "O", "O", "O", "O", "O", "O", "Bi", "Bi", "Bi", "Bi", "Bi", "Bi", "Cl", "Cl", "Cl", "Cl", "Cl", "Cl", "Cl", "Cl", "Cl", "Cl", "Cl", "Cl", "Bi", "Bi", "Bi", "Bi", "Bi", "Bi", "O", "O", "O", "O", "O", "O", "O", "O", "O", "O", "O", "O", "Bi", "Bi", "Bi", "Bi", "Bi", "Bi", "Cl", "Cl", "Cl", "Cl", "Cl", "Cl", "Cu", "Cu", "Cu", "Cu", "Cu", "Cu", "Cu", "Cu", "Cu", "Cu", "Cu", "Cu", "Cu", "Cu", "Cu", "Cu", "Cu", "Cu", "Cu", "Cu", "Cu", "Cu", "Cu", "Cu", "Cu", "Cu", "Cu", "Cu", "Cu", "Cu", "Cu", "Cu", "Cu", "Cu", "Cu", "Cu", "Cu", "Cu", "Cu", "Cu", "Cu", "Cu", "Cu", "Cu", "Cu", "Cu", "Cu", "Cu", "Cu", "Cu", "Cu", "Cu", "Cu", "Cu", "Cu", "Cu", "Cu", "Cu", "Cu", "Cu", "Cu", "Cu", "Cu", "Cu", "Cu", "Cu", "Cu", "Cu"], "positions_angstrom": [[-1.946, 3.884, 5.5], [-1.946, 7.771, 5.5], [-1.946, 11.658, 5.5], [-5.833, 7.771, 5.5], [1.941, 3.884, 5.5], [1.941, 7.771, 5.5], [-3.888, 5.828, 6.869], [-3.888, 9.715, 6.869], [-3.888, 13.602, 6.869], [-0.002, 1.941, 6.869], [-0.002, 5.828, 6.869], [-0.002, 9.715, 6.869], [-0.002, 11.658, 8.122], [-3.888, 7.771, 8.122], [-3.888, 11.658, 8.122], [3.885, 7.771, 8.122], [-0.002, 3.884, 8.122], [-0.002, 7.771, 8.122], [-1.945, 5.828, 8.122], [-1.945, 9.715, 8.122], [-1.945, 13.602, 8.122], [-5.832, 9.715, 8.122], [1.942, 5.828, 8.122], [1.942, 9.715, 8.122], [-1.946, 3.884, 9.376], [-1.946, 7.771, 9.376], [-1.946, 11.658, 9.376], [-5.833, 7.771, 9.376], [1.941, 3.884, 9.376], [1.941, 7.771, 9.376], [-3.887, 5.83, 10.712], [-3.887, 9.717, 10.712], [-3.887, 13.604, 10.712], [0.0, 1.943, 10.712], [0.0, 5.83, 10.712], [0.0, 9.717, 10.712], [-1.937, 3.884, 12.932], [-1.94, 7.77, 12.931], [-1.942, 11.657, 12.932], [-5.828, 7.771, 12.934], [1.949, 3.883, 12.934], [1.951, 7.77, 12.933], [-3.88, 5.826, 14.257], [-3.88, 9.712, 14.259], [-3.88, 13.599, 14.26], [0.008, 1.939, 14.258], [0.006, 5.826, 14.257], [0.006, 9.712, 14.255], [0.006, 11.655, 15.515], [-3.882, 7.767, 15.521], [-3.882, 11.652, 15.522], [3.893, 7.77, 15.519], [0.008, 3.886, 15.522], [0.007, 7.77, 15.518], [-1.937, 5.827, 15.518], [-1.937, 9.71, 15.518], [-1.937, 13.599, 15.52], [-5.825, 9.714, 15.525], [1.949, 5.824, 15.523], [1.949, 9.714, 15.516], [-1.939, 3.882, 16.759], [-1.937, 7.769, 16.76], [-1.935, 11.654, 16.76], [-5.824, 7.766, 16.761], [1.95, 3.882, 16.76], [1.949, 7.773, 16.757], [-3.885, 5.811, 18.131], [-3.865, 9.694, 18.144], [-3.864, 13.596, 18.127], [-0.016, 1.95, 18.13], [-0.003, 5.844, 18.15], [0.013, 9.719, 18.134], [-7.209, 18.227, 20.813], [-8.123, 20.522, 20.809], [-1.276, 15.038, 20.873], [-2.864, 13.196, 20.822], [-3.776, 15.485, 20.876], [-4.694, 17.773, 20.809], [-5.612, 20.051, 20.871], [-6.52, 22.351, 20.858], [-7.436, 24.635, 20.791], [-2.178, 17.31, 20.862], [-3.08, 19.596, 20.877], [-4.009, 21.882, 20.782], [-8.815, 16.399, 20.852], [-9.726, 18.699, 20.873], [-0.589, 19.15, 20.876], [-5.381, 13.657, 20.858], [-6.286, 15.936, 20.876], [-7.445, 16.781, 22.908], [-8.344, 19.061, 22.898], [-9.265, 21.345, 22.892], [-3.096, 11.75, 22.914], [-4.005, 14.029, 22.91], [-4.924, 16.321, 22.912], [-5.838, 18.598, 22.889], [-6.761, 20.896, 22.905], [-7.666, 23.182, 22.904], [-2.41, 15.864, 22.919], [-3.33, 18.146, 22.907], [-4.24, 20.438, 22.907], [-5.142, 22.714, 22.892], [-9.959, 17.234, 22.896], [-0.8, 17.686, 22.903], [-1.724, 19.98, 22.92], [-6.534, 14.487, 22.898], [-7.669, 15.339, 24.97], [-8.583, 17.625, 24.97], [-9.498, 19.912, 24.97], [-3.325, 10.309, 24.97], [-4.239, 12.595, 24.97], [-5.154, 14.882, 24.97], [-6.068, 17.168, 24.97], [-6.983, 19.454, 24.97], [-7.898, 21.741, 24.97], [-2.639, 14.424, 24.97], [-3.553, 16.711, 24.97], [-4.468, 18.997, 24.97], [-5.382, 21.283, 24.97], [-6.297, 23.57, 24.97], [-1.038, 16.253, 24.97], [-1.953, 18.54, 24.97], [-2.868, 20.826, 24.97], [-7.212, 18.082, 27.026], [-8.126, 20.369, 27.026], [-1.267, 14.882, 27.026], [-2.867, 13.052, 27.026], [-3.782, 15.339, 27.026], [-4.696, 17.625, 27.026], [-5.611, 19.912, 27.026], [-6.526, 22.198, 27.026], [-7.44, 24.484, 27.026], [-2.182, 17.168, 27.026], [-3.096, 19.454, 27.026], [-4.011, 21.741, 27.026], [-8.812, 16.253, 27.026], [-9.727, 18.54, 27.026], [-0.581, 18.997, 27.026], [-5.382, 13.51, 27.026], [-6.297, 15.796, 27.026]]}, "run_times": ["search of a film's placings with PET-MAD (140 atoms): 103 s on 16 vCPUs (AMD EPYC).", "r²SCAN+rVV10 relaxation of a slab, 5 runs (68 to 140 atoms): 36 to 554 s each on 16 vCPUs (AMD EPYC).", "r²SCAN+rVV10 levels of a slab (140 atoms): 222 s on 16 vCPUs (Intel Xeon)."]}